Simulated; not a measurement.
{"formula": "Tl2USnSe4", "space_group": "P2/m", "property": "relaxed structure and formation energy", "method": {"name": "r²SCAN+rVV10", "program": "dft", "known_error": "On compounds of Pa to Cm in our tests, with or without rVV10, it missed over 50 measured formation enthalpies by 0.07 to 0.08 eV per atom and 147 volumes by 2.2% on average. Its competing phases and elements may have used any of our builds. Put on one zero, their energies agreed within 0.13 meV per atom in nine of ten, but about one magnetic run in fifty ended in another state."}, "notes": ["A learned potential took the relaxation's first steps, and DFT finished it. No distortion of lower symmetry was looked for, except any that an order of spins or orbitals brings, so the crystal may be unstable against one.", "The hull is built from a list of measured and predicted phases of these elements, in the same method. Most of those were relaxed by a learned potential and then loosely by DFT, which in a few left the potential's cell as it was.", "In our tests the cohesive energies of Th to Cm missed by up to 1 eV per atom.", "Without spin–orbit coupling, which lowers free atoms of Tl, Pb, Bi and Po, the cohesive energy is too high.", "A label such as Tl1 counts that element's sites, in the structure's order.", "Our list of phases has no other structure of this formula, so none was compared.", "A partly filled 5f shell has several states in r²SCAN, and a calculation can end in one that is up to 0.1 eV per atom above the lowest, with another gap and another ranking of the magnetic orders.", "The moments on uranium are the spins alone, without the orbital moment, which opposes the spin and is usually as large or larger. The real moments on uranium, and their order, may be quite different, or they may vanish.", "Uranium has no stable isotope, so this crystal is radioactive.", "r²SCAN+rVV10 can choose the wrong magnetic order, or give one to a crystal that really has none."], "caution": "Some of these results are doubtful; see the notes after them.", "values": {"formation_energy_eV_per_atom": -0.885, "energy_above_hull_meV_per_atom": 8, "cohesive_energy_eV_per_atom": 4.01, "band_gap_eV": 0.4, "gap_is_direct": false, "least_direct_gap_eV": 0.57, "density_g_per_cm3": 7.59, "volume_Å3_per_atom": 29.57, "magnetic_order": "ferromagnetic", "kind_of_order_is_decided_in_this_method": false, "net_moment_μB_per_formula_unit": 2.0, "dimensions_of_bonding": 3, "is_polar": false, "nearest_neighbours_Å": {"U–Se": 2.8, "Sn–Se": 2.97, "Tl–Se": 3.23}, "neighbours": {"Tl1": "6 Se (2 at 3.23 and 4 at 3.25 Å) [TlSe₆ octahedron, angles 78 to 102°]", "Tl2": "6 Se (4 at 3.34 and 2 at 3.38 Å) [TlSe₆ octahedron, angles 79 to 101°]", "U": "6 Se (2 at 2.80 and 4 at 2.89 Å) [USe₆ octahedron, angles 85 to 95°]", "Sn": "6 Se (2 at 2.97 and 4 at 2.99 Å) [SnSe₆ octahedron, angles 83 to 97°]", "Se1": "2 U at 2.89 Å, 1 Sn at 2.97 Å and 3 Tl (1 at 3.23 and 2 at 3.34 Å)", "Se2": "1 U at 2.80 Å, 2 Sn at 2.99 Å and 3 Tl (2 at 3.25 and 1 at 3.38 Å)"}, "lowest_mixture_of_other_formulas": [{"formula": "Tl2USe3", "space_group": "Fddd", "share_of_atoms": 0.75, "formation_energy_eV_per_atom": -1.031, "structure_is_from": "Alexandria"}, {"formula": "SnSe", "space_group": "Pnma", "share_of_atoms": 0.25, "formation_energy_eV_per_atom": -0.478, "structure_is_from": "the Materials Project"}], "energy_above_that_mixture_meV_per_atom": 8}, "structure": {"cell": {"a": 7.418, "b": 4.252, "c": 7.866, "beta": 107.58}, "sites": [["Tl", "1a", 0, 0, 0], ["Tl", "1e", 0.5, 0.5, 0], ["U", "1f", 0, 0.5, 0.5], ["Sn", "1g", 0.5, 0, 0.5], ["Se", "2m", 0.2255, 0, 0.7075], ["Se", "2n", 0.2455, 0.5, 0.2911]], "relaxed_in": "r²SCAN+rVV10", "before_relaxation": {"source": "a calculated one from the Alexandria database", "space_group": "P2/m", "cell": {"a": 7.513, "b": 4.259, "c": 7.975, "beta": 107.4}, "sites": [["Tl", "1a", 0, 0, 0], ["Tl", "1e", 0.5, 0.5, 0], ["U", "1f", 0, 0.5, 0.5], ["Sn", "1g", 0.5, 0, 0.5], ["Se", "2m", 0.2213, 0, 0.7036], ["Se", "2n", 0.2442, 0.5, 0.2933]]}}, "notes_on_the_results": {"notes": ["Through its 6 Se, Tl1 shares edges with 6 Tl, 4 U and 2 Sn, and corners with 6 Sn. Through its 6 Se, Tl2 shares edges with 6 Tl, 2 U and 4 Sn, and corners with 6 U. Through its 6 Se, U shares edges with 6 Tl, 2 U and 4 Sn, and corners with 6 Tl. Through its 6 Se, Sn shares edges with 6 Tl, 4 U and 2 Sn, and corners with 6 Tl.", "The formation energy is relative to hcp Tl, α-U, grey Sn and trigonal Se.", "The magnetic order is undecided, since the states that were compared may fill their orbitals differently.", "The band gap runs from the top of the valence bands at the zone-boundary point k = (0.5, 0, −0.5) in the minority spin to the bottom of the conduction bands at the zone-boundary point k = (0, 0.5, 0) in the other. The least direct gap within one spin lies at the zone-boundary point k = (0, 0.5, 0). r²SCAN puts the filled 5f levels of uranium too high and the empty ones too low, so the real gap may be much wider than r²SCAN's. The calculation leaves out spin–orbit coupling, which may narrow or close its gap. In our tests on 202 insulators with thallium, it took 0.15 eV off the gap in the median, and up to 1.0. Here k is in the reciprocal axes of the conventional cell.", "Its bands and formation energy have no values with spin–orbit coupling, since the further runs for that didn't find the crystal's gap again, even without the coupling. Those runs have no gap, with the coupling or without it."]}, "run_times": {"relaxation_and_ground_state": ["The learned potential PET-OMat, first guess at the structure, which DFT may not use (8 atoms): 8 s on 4 vCPUs (Intel Xeon).", "r²SCAN+rVV10 single point, 7 runs (8 atoms): from 15 s (48 k-points, spin-polarised, light settings) to 32 s (54 k-points, spin-polarised, light settings) on 4 vCPUs (Intel Xeon), summing to 2.7 min.", "r²SCAN+rVV10 single point, 8 runs (spin-polarised): from 6 s (16 atoms, 30 k-points, light settings) to 17 s (16 atoms, 36 k-points, light settings) on 16 vCPUs, summing to 83 s.", "r²SCAN+rVV10 relaxation, 5 runs (spin-polarised): from 99 s (8 atoms, 168 k-points, 2 steps) to 3.8 min (16 atoms, 48 k-points, 4 steps) on 16 vCPUs, summing to 13 min.", "r²SCAN+rVV10 relaxation (16 atoms, 96 k-points, spin-polarised, 2 steps): 7.8 min on 32 vCPUs (Intel Xeon).", "r²SCAN+rVV10 single point (16 atoms, 96 k-points, spin-polarised): 3.7 min on 16 vCPUs (Intel Xeon).", "r²SCAN+rVV10 single point with band energies, 3 runs (8 atoms, 168 k-points, spin-polarised): from 16 s (bands at 20 k-points) to 59 s (bands at 10 k-points) on 16 vCPUs, summing to 1.7 min.", "r²SCAN+rVV10 single point with band energies (8 atoms, 54 k-points, bands at 14 k-points, spin-polarised): 36 s on 4 vCPUs (Intel Xeon).", "r²SCAN+rVV10+SOC single point with band energies (8 atoms, 54 k-points, bands at 14 k-points): 21 s on 16 vCPUs (AMD EPYC).", "Together these used 9.8 vCPU-hours."]}}